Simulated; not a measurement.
{"formula": "Sr2MgH6", "space_group": "P-3m1", "property": "point defect", "of": {"defect": "Y on Sr's site"}, "method": {"name": "r²SCAN supercell at one k-point, searched from several starting structures in PBEsol, corrected for its size, and set against HSE06's band edges", "program": "VASP 6.6.1, with our DFT code for the band edges and the permittivity, and pydefect 0.10.1 for the correction"}, "notes": ["Charges from +1 to −3 were calculated, in a supercell of 54 atoms whose images lie 9.5 Å apart. There, at one mean-value k-point, away from Γ, VASP relaxed 21 defect structures with PBEsol, and then, with r²SCAN, the best at each charge that the defect held. A relaxation stops, often at its first step in the second functional, once it is predicted to gain under 4 meV more in the first or 8 meV in the second, and that gain is counted. One that runs out of steps may have up to 50 meV left. The size correction (after Kumagai and Oba) uses a static permittivity of 11.9 to 17.2 by axis.", "Only the nearest neighbours are listed, so longer bonds may be left out.", "The remaining notes are on the crystal's structure and ground state.", "The gap in r²SCAN is typically 20 to 30% too narrow, by our tests."], "caution": "Some of these results are doubtful; see the notes after them.", "structure": {"cell": {"a": 5.471, "c": 4.187}, "sites": [["Sr", "2d", "1/3", "2/3", 0.2636], ["Mg", "1a", 0, 0, 0], ["H", "6i", 0.1767, 0.8233, 0.7652]], "relaxed_in": "r²SCAN", "starting_structure": "a calculated one from the Materials Project"}, "values": {"stable_charges": null, "transition_levels": null, "formation_energy_with_fermi_level_at_valence_band_top_eV": null, "formation_energy_with_fermi_level_in_mid_gap_eV": null}, "ground_state": {"method": "r²SCAN", "program": "our DFT code", "energy_above_hull_meV_per_atom": 5, "magnetic_order": "none"}, "notes_on_the_results": {"notes": ["The band edges are HSE06's, by our DFT code, 3.7 eV apart. Aligned by the mean electrostatic potential, HSE06's valence-band top lies 0.38 eV below r²SCAN's, and its conduction-band bottom 0.06 eV above r²SCAN's, whose gap is 3.28 eV with the supercell's settings. Unless it is said below, a deep level stays put while those edges move, so its depth changes by that edge's shift.", "The defect's levels aren't settled, since at a charge of −3 the whole cell rearranged. Started from the same rearrangement, the perfect supercell gains nothing that matters in PBEsol, so the rearrangement is the defect's own, and reaches too far for this cell.", "The study goes on without counting those runs of the defect, so none of the numbers below is settled. That leaves no calculated state at a charge of −3, though one there may be stable. It may lie far lower, so any formation energy below may be far too high, and any charge beyond those that were calculated is a guess. As the Fermi level rises through the gap, the defect's charge goes from +1 to 0. (+1/0) lies 3.00 eV above the valence-band top and 0.72 eV below the conduction-band bottom: its electron traps itself on a single Y (one with 10 H neighbours). That comes from the closed shell's own orbital, counted from the band edge, which avoids the self-interaction that spreads such a carrier. This level moves with that edge, so HSE06's shift is no part of its depth.", "At a charge of +1, it has 10 H at 2.22 to 2.60 Å, where Sr had 12 H at 2.56 to 2.74 Å (of which 2 H are now 3.03 Å away). At a charge of 0 the defect has the trapped electron. 73% of its orbital is on one Y. The Y's 10 bonds to H, of 2.22 to 2.60 Å, change by between −0.21 and +0.48 Å. The Y moves 0.27 Å relative to those neighbours.", "Formation energy, not settled: 0.20 eV with the Fermi level in mid-gap (−1.66 eV at the valence-band top and 1.34 eV at the conduction-band bottom), with chemical potentials, counted from the elements at 0 K, of −1.46 eV for Y and −1.05 eV for Sr, in equilibrium with elemental Mg, solid SrH₂ from the Materials Project, solid SrMgH₄ from the Materials Project and solid YH₂ from the Materials Project. By these energies the crystal can't form from H₂ at 1000 K and 1 bar (−0.71 eV for H), so, of the growths that its competing phases allow, the one that needs the least of that gas is taken, whether or not it is the best. Where the energy is below zero, the defect would form until it had moved the Fermi level. These energies put the crystal 5 meV per atom above its competing phases of other formulas, which is within the functional's error, so it is taken as level with them, which narrows the chemical potentials' range or fixes them.", "At a charge of 0 the defect can capture a hole from the valence-band top, which frees 3.00 eV. Its luminescence isn't settled, since its levels aren't, so these numbers are only for information. The atoms then move, by 3.7 amu^½ Å in mass-weighted distance, and give 0.79 eV to phonons, so the emission peaks at 2.22 eV. Of that relaxation, 0.37 eV is the correction for the cell's size, mostly for the ions' polarisation beyond it. The motion and its forces are only those within the cell. By the forces that set off that motion, the phonons' mean energy is 83 meV, and so the Huang–Rhys factor is 9.4. That makes the band 0.60 eV wide at half its height in the cold, and 0.63 eV at 300 K. The two states' parabolas cross 1.6 eV up, which is the classical barrier to capture without light. Any error in HSE06's gap passes into these energies.", "At a charge of −3 at least one starting structure didn't settle, or rearranged the whole cell, and is left out.", "These further numbers aren't settled. A state at a charge of −3 isn't counted, since the whole cell rearranged. If it is counted, then by r²SCAN's own states, at +1, 0, −1, −2 and −3, without the trapped one, the uncounted state at a charge of −3 misses being stable by 0.74 eV."], "on_the_method": {"known_error": "Twenty donors' levels were 0.15 eV from measured ones on average, but the seven deeper than 0.1 eV were 0.4 off and the worst 1.4; formation energies were 0.5 eV off for Schottky and Frenkel pairs, nearly all in halides, and a like calculation of neutral oxygen vacancies was 0.8 eV off."}}, "run_times": {"this_property": ["Our DFT code, r²SCAN single point (9 atoms, 150 k-points): 7 s on 4 vCPUs (Intel Xeon).", "Our DFT code, HSE06 single point with band energies (9 atoms, 60 k-points, bands at 2 k-points): 7 s on 16 vCPUs (Intel Xeon).", "Our DFT code, r²SCAN single point with band energies (9 atoms, 189 k-points, bands at 4 k-points): 6 s on 4 vCPUs (Intel Xeon).", "Our DFT code, r²SCAN DFPT Γ-point phonons, permittivity and Born charges with their ground state (9 atoms, 150 k-points, further k-points of its own for the field's response): 10 s on 16 vCPUs (AMD EPYC).", "pydefect, finite-size charge corrections, 29 runs: 1 to 3 s each on 4 vCPUs (AMD EPYC), summing to 74 s.", "Its runs, timed or not, include those on the perfect crystal, and any on an element, but not those behind its hull of competing phases."]}}